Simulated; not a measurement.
{"formula": "Au3(AsF6)2F6", "space_group": "P2_1/c", "property": "one free layer's structure and bands, and the energy to peel it off the crystal", "method": {"name": "r²SCAN+rVV10, with HSE06 for the gap that is marked so", "program": "dft", "known_error": "Layers with moments or a Hubbard U are all but untested against measurement, and in our tests of r²SCAN+rVV10 on others its exfoliation energies lay within the wide scatter of measurements for three crystals and 35% under the one measurement for a fourth, the gaps of 11 monolayers were on average a fifth narrower than tunnelling spectra give on a substrate (which itself narrows them), and the ionisation energies of three dichalcogenides were within 0.15 eV of the usual values on a substrate, so that with the narrow gaps their affinities came out 0.4 to 0.6 eV too large, while wide-gap BN's ionisation energy was 1.5 eV too small. Those tests were all without HSE06."}, "notes": ["The layer's other figures leave out spin–orbit coupling.", "The free layer keeps the order of spins that it has within the crystal, though the crystal as a whole is antiferromagnetic, and no other was tried.", "The shortest contact between the crystal's layers is F–F.", "The layer was relaxed with about 14 Å of vacuum between its images, keeping its symmetry, and wasn't tested for distortions or unstable vibrations. Its cell is converged to about 0.3% by its stress, with any steps made between relaxations in fixed cells.", "The space group and the ground state are the bulk crystal's, as are the sizes of the errors in the later notes, though their warnings about the method hold for the layer too.", "The remaining notes are on the crystal's structure and ground state.", "Without a U, the gap in r²SCAN+rVV10 of a compound with moments on an open d shell can be several times too narrow.", "With spin–orbit coupling a gap in r²SCAN+rVV10 is usually too narrow, so it needn't be nearer the real one than the gap without.", "r²SCAN+rVV10 can choose the wrong magnetic order, or give one to a crystal that really has none."], "caution": "Some of these results are doubtful; see the notes after them.", "structure": {"free_layer": {"layer_group_in_its_standard_setting": "p-1", "cell": {"a": 7.978, "b": 10.283, "gamma": 90.04}, "columns": ["element", "x", "y", "height_Å", "moment_within_its_sphere_μB"], "atoms": [["Au", 0.6536, 0.8015, -1.139, 0.01], ["Au", 0.8469, 0.3015, -1.127, -0.01], ["Au", 0.0, 0.0, 0.0, 0.56], ["Au", 0.5, 0.5, 0.0, -0.56], ["Au", 0.1531, 0.6985, 1.127, -0.01], ["Au", 0.3464, 0.1985, 1.139, 0.01], ["As", 0.1189, 0.5183, -2.839, 0.0], ["As", 0.3824, 0.0207, -2.829, 0.0], ["As", 0.6176, 0.9793, 2.829, 0.0], ["As", 0.8811, 0.4817, 2.839, 0.0], ["F", 0.2339, 0.5737, -4.13, 0.0], ["F", 0.2683, 0.0784, -4.114, 0.0], ["F", 0.4266, 0.8705, -3.484, 0.0], ["F", 0.0739, 0.3673, -3.472, 0.0], ["F", 0.9311, 0.5755, -3.398, 0.0], ["F", 0.5708, 0.0781, -3.375, 0.0], ["F", 0.2105, 0.9524, -2.02, 0.0], ["F", 0.2899, 0.4504, -2.016, 0.0], ["F", 0.1418, 0.6538, -1.835, 0.0], ["F", 0.36, 0.1551, -1.807, 0.0], ["F", 0.8478, 0.912, -1.484, 0.07], ["F", 0.6522, 0.4112, -1.476, -0.07], ["F", 0.9928, 0.456, -1.258, 0.0], ["F", 0.5072, 0.9559, -1.255, 0.0], ["F", 0.4633, 0.6852, -0.932, -0.07], ["F", 0.0375, 0.1857, -0.92, 0.07], ["F", 0.7886, 0.6534, -0.866, 0.0], ["F", 0.7125, 0.1531, -0.838, 0.0], ["F", 0.2875, 0.8469, 0.838, 0.0], ["F", 0.2114, 0.3466, 0.866, 0.0], ["F", 0.9625, 0.8143, 0.92, 0.07], ["F", 0.5367, 0.3148, 0.932, -0.07], ["F", 0.4928, 0.0441, 1.255, 0.0], ["F", 0.0072, 0.544, 1.258, 0.0], ["F", 0.3478, 0.5888, 1.476, -0.07], ["F", 0.1522, 0.088, 1.484, 0.07], ["F", 0.64, 0.8449, 1.807, 0.0], ["F", 0.8582, 0.3462, 1.835, 0.0], ["F", 0.7101, 0.5496, 2.016, 0.0], ["F", 0.7895, 0.0476, 2.02, 0.0], ["F", 0.4292, 0.9219, 3.375, 0.0], ["F", 0.0689, 0.4245, 3.398, 0.0], ["F", 0.9261, 0.6327, 3.472, 0.0], ["F", 0.5734, 0.1295, 3.484, 0.0], ["F", 0.7317, 0.9216, 4.114, 0.0], ["F", 0.7661, 0.4263, 4.13, 0.0]], "relaxed_in": "r²SCAN+rVV10"}, "bulk_crystal": {"cell": {"a": 8.798, "b": 8.215, "c": 9.839, "beta": 119.98}, "sites": [["Au", "2a", 0, 0, 0], ["Au", "4e", 0.1706, 0.1617, 0.3755], ["As", "4e", 0.3619, 0.6253, 0.2245], ["F", "4e", 0.0996, 0.2184, 0.6901], ["F", "4e", 0.1421, 0.5316, 0.7505], ["F", "4e", 0.1989, 0.1371, 0.9928], ["F", "4e", 0.1863, 0.6263, 0.2576], ["F", "4e", 0.2146, 0.0267, 0.5592], ["F", "4e", 0.2546, 0.7293, 0.5808], ["F", "4e", 0.4439, 0.0419, 0.8415], ["F", "4e", 0.4774, 0.7363, 0.8686], ["F", "4e", 0.486, 0.105, 0.3349]], "relaxed_in": "r²SCAN+rVV10", "starting_structure": "a guess, made by putting other elements into another crystal's structure, and relaxing or resizing it with learned potentials"}}, "values": {"exfoliation_energy_meV_per_Å2": 19.5, "exfoliation_energy_meV_per_atom": 34, "exfoliation_energy_without_relaxing_the_layer_meV_per_Å2": 24.6, "layer_band_gap_eV": 1.24, "layer_gap_is_direct": true, "layer_valence_top_at": "S", "layer_conduction_bottom_at": "S", "layer_band_gap_hse06_eV": 2.77, "layer_band_gap_with_spin_orbit_eV": 1.08, "layer_ionisation_energy_eV": 9.38, "layer_electron_affinity_eV": 8.15, "layer_magnetic_order": "ferrimagnetic", "layer_net_moment_μB_per_formula_unit": 0.0, "layer_thickness_between_outermost_nuclei_Å": 8.26, "layer_strain_when_freed_percent": {"least": -2.9, "greatest": 4.5}, "layer_spacing_in_the_crystal_Å": 7.62, "shortest_contact_between_layers_Å": 2.68}, "ground_state": {"method": "r²SCAN+rVV10", "program": "dft", "energy_above_hull_meV_per_atom": 0, "magnetic_order": "antiferromagnetic"}, "notes_on_the_results": {"notes": ["The layer changes its shape when it's freed, with atoms moving by up to 1.0 Å.", "Where the edges lie is less sure than the gap, since other valleys may come close.", "In HSE06, by the DFT code, at the same positions and without spin–orbit coupling, the layer's gap is 2.77 eV. The crystal's gap in HSE06 is 2.72 eV.", "In the DFT code's r²SCAN+rVV10, the layer's gap is 1.08 eV with spin–orbit coupling and 1.24 eV without. The edges weren't searched for, so the gap with it may be narrower. The run with the coupling was started with the spins along the layer's normal.", "The remaining notes are on the crystal's structure and ground state.", "The ground state's band edges weren't searched for again with spin–orbit coupling, so its gap with that may be too wide."]}, "run_times": {"this_property": ["r²SCAN+rVV10 single point, 5 runs (46 atoms, spin-polarised): from 24 s to 95 s (both of those: 36 k-points) on 16 vCPUs, summing to 4.7 min.", "r²SCAN+rVV10 relaxation in a fixed cell, 9 runs (46 atoms, 9 k-points, spin-polarised, cell with vacuum): from 66 s (7 steps) to 2.4 min (8 steps) on 16 vCPUs, summing to 15 min.", "r²SCAN+rVV10 single point with band energies, 5 runs (46 atoms, spin-polarised, cell with vacuum): from 59 s (6 k-points, bands at 14 k-points) to 2.2 min (9 k-points, bands at 36 k-points) on 16 vCPUs (AMD EPYC), summing to 7.2 min.", "HSE06 single point with band energies, 2 runs (46 atoms, spin-polarised): 96 s (20 k-points, bands at 4 k-points) and 7.0 min (4 k-points, bands at 2 k-points, cell with vacuum) on 32 vCPUs.", "r²SCAN+rVV10+SOC single point with band energies (46 atoms, 6 k-points, bands at 14 k-points, cell with vacuum): 3.1 min on 16 vCPUs (AMD EPYC).", "Together these used 13 vCPU-hours."]}}